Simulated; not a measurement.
{"formula": "ZnS", "space_group": "P3m1", "property": "point defect", "of": {"defect": "Co on Zn's site", "site": ["Zn", "1b", "1/3", "2/3", 0.7502]}, "method": {"name": "r²SCAN supercell at one k-point, searched from several starting structures in PBEsol, corrected for its size, and set against HSE06's band edges", "program": "VASP 6.6.1, with our DFT code for the band edges and the permittivity, and pydefect 0.10.1 for the correction", "known_error": "Twenty-nine levels of Ti to Cu, nearly all in tetrahedral semiconductors, were 0.2 eV from measured ones on average, but both in gaps of over 3.5 eV were 0.8 too high; formation energies were 0.5 eV off for Schottky and Frenkel pairs, nearly all in halides, and a like calculation of neutral oxygen vacancies was 0.8 eV off."}, "notes": ["Only the nearest neighbours are listed, so longer bonds may be left out.", "The remaining notes are on the crystal's structure and ground state.", "The gap in r²SCAN is typically 20 to 30% too narrow, by our tests."], "caution": "Some of these results are doubtful; see the notes after them.", "values": {"stable_charges": null, "transition_levels": null, "formation_energy_with_fermi_level_at_valence_band_top_eV": null, "formation_energy_with_fermi_level_in_mid_gap_eV": null}, "structure": {"cell": {"a": 3.81, "c": 24.91}, "sites": [["Zn", "1a", 0, 0, 0], ["Zn", "1a", 0, 0, 0.2504], ["Zn", "1a", 0, 0, 0.6253], ["Zn", "1b", "1/3", "2/3", 0.1251], ["Zn", "1b", "1/3", "2/3", 0.3755], ["Zn", "1b", "1/3", "2/3", 0.7502], ["Zn", "1c", "2/3", "1/3", 0.5004], ["Zn", "1c", "2/3", "1/3", 0.8751], ["S", "1a", 0, 0, 0.0937], ["S", "1a", 0, 0, 0.3442], ["S", "1a", 0, 0, 0.719], ["S", "1b", "1/3", "2/3", 0.2189], ["S", "1b", "1/3", "2/3", 0.4691], ["S", "1b", "1/3", "2/3", 0.8439], ["S", "1c", "2/3", "1/3", 0.594], ["S", "1c", "2/3", "1/3", 0.9688]], "relaxed_in": "r²SCAN", "starting_structure": "a calculated one from the Materials Project"}, "ground_state": {"method": "r²SCAN", "program": "our DFT code", "energy_above_hull_meV_per_atom": 0, "magnetic_order": "none"}, "notes_on_the_results": {"notes": ["Charges from +3 to −3 were calculated, in a supercell of 112 atoms whose images lie 10.1 Å apart. There, at one mean-value k-point, away from Γ, VASP relaxed 38 defect structures with PBEsol, and then, with r²SCAN, the best at each charge that the defect held. A relaxation stops, often at its first step in the second functional, once it is predicted to gain under 4 meV more in the first or 8 meV in the second, and that gain is counted. One that runs out of steps may have up to 50 meV left. The size correction (after Kumagai and Oba) uses a static permittivity of 8.5 to 8.6 by axis. Of three sites it is on the one that is lowest at a charge of +1, by 0.03 and 0.06 eV in PBEsol. Its other charges were started only there, and on another site its levels may differ. Of the eight sites that Zn has, only three were calculated.", "The band edges are HSE06's, by our DFT code, 3.4 eV apart. Aligned by the mean electrostatic potential, HSE06's valence-band top lies 0.46 eV below r²SCAN's, and its conduction-band bottom 0.20 eV above r²SCAN's, whose gap is 2.72 eV with the supercell's settings. Unless it is said below, a deep level stays put while those edges move, so its depth changes by that edge's shift.", "The defect's levels aren't settled, since at a charge of +3, +2 and −3 a run didn't finish or didn't settle.", "The study goes on without counting those runs of the defect, so none of the numbers below is settled. That leaves no calculated state at a charge of +3 and +2, though one there may be stable. It may lie far lower, so any formation energy below may be far too high, and any charge beyond those that were calculated is a guess. As the Fermi level rises through the gap, the defect's charge goes from 0 to −1. (0/−1) lies 2.74 eV above the valence-band top and 0.65 eV below the conduction-band bottom.", "At a charge of 0, with three unpaired electrons and 89% of the atoms' spin on one Co, it has 4 S at 2.31 Å, where Zn had 4 S at 2.33 Å. At a charge of −1, with two unpaired electrons and 96% of the atoms' spin on one Co, it has 4 S at 2.27 to 2.32 Å, where Zn had 4 S at 2.33 Å.", "Formation energy, not settled: 0.06 eV with the Fermi level in mid-gap (0.06 eV at the valence-band top and −0.58 eV at the conduction-band bottom), under the conditions of growth that favour the defect most, with chemical potentials, counted from the elements at 0 K, of 0.00 eV for Co and −0.94 eV for Zn, in equilibrium with solid CoS from our own calculations. Where the energy is below zero, the defect would form until it had moved the Fermi level.", "At a charge of −1 the defect can capture a hole from the valence-band top, which frees 2.74 eV. Its luminescence isn't settled, since its levels aren't, so these numbers are only for information. The atoms then move, by 2.3 amu^½ Å in mass-weighted distance, and give 0.27 eV to phonons, so the emission peaks at 2.47 eV. Of that relaxation, 0.06 eV is the correction for the cell's size, mostly for the ions' polarisation beyond it. The motion and its forces are only those within the cell. By the forces that set off that motion, the phonons' mean energy is 31 meV, and so the Huang–Rhys factor is 8.7. That makes the band 0.22 eV wide at half its height in the cold, and 0.30 eV at 300 K. The two states' parabolas cross 5.6 eV up, which is the classical barrier to capture without light. Any error in HSE06's gap passes into these energies.", "At a charge of +3, +2 and −3 at least one starting structure didn't settle, or rearranged the whole cell, and is left out. Where Co has a partly filled d or f shell, its levels are less sure, since r²SCAN misplaces such a shell.", "Another form of this crystal is 1 meV per atom lower, so this one may be unstable to a distortion that this supercell can't hold."]}, "run_times": {"this_property": ["Our DFT code, r²SCAN single point (16 atoms, 36 k-points): 10 s on 4 vCPUs (AMD EPYC).", "Our DFT code, HSE06 single point (16 atoms, 36 k-points): 42 s on 16 vCPUs (AMD EPYC).", "Our DFT code, r²SCAN single point with band energies (16 atoms, 144 k-points, bands at 4 k-points): 22 s on 4 vCPUs (AMD EPYC).", "Our DFT code, r²SCAN DFPT Γ-point phonons, permittivity and Born charges with their ground state (16 atoms, 98 k-points, further k-points of its own for the field's response): 89 s on 16 vCPUs (AMD EPYC).", "pydefect, finite-size charge corrections, 39 runs: 2 to 3 s each on 4 vCPUs (AMD EPYC), summing to 1.7 min.", "Its runs, timed or not, include those on the perfect crystal, and any on an element, but not those behind its hull of competing phases."]}}